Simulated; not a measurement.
{"formula": "Ta4ZnC3", "space_group": "P6_3/mmc", "property": "relaxed structure and formation energy", "method": {"name": "r²SCAN", "program": "dft", "known_error": "On alloys and other crystals with few anions or none in our tests, it missed measured formation enthalpies by 0.05 eV per atom and volumes by 1.5% on average. Its competing phases and elements may have used any of our builds. Put on one zero, their energies agreed within 0.13 meV per atom in nine of ten, but about one magnetic run in fifty ended in another state."}, "notes": ["A learned potential took the relaxation's first steps, and DFT finished it. No distortion of lower symmetry was looked for, except any that an order of spins or orbitals brings, so the crystal may be unstable against one.", "The values with spin–orbit coupling rest on a further run, with no atom moved. All the others leave it out.", "The hull is built from a list of measured and predicted phases of these elements, in the same method. Most of those were relaxed by a learned potential and then loosely by DFT, which in a few left the potential's cell as it was.", "In our tests the cohesive energies of 22 transition metals missed by 0.4 eV per atom on average, and a compound carries its elements' errors in proportion.", "The states at the Fermi level are averaged over about 0.1 eV.", "A label such as Ta1 counts that element's sites, in the structure's order.", "The formation energy is relative to bcc Ta, hcp Zn and graphite.", "Our list of phases has no other structure of this formula, so none was compared."], "structure": {"cell": {"a": 3.125, "c": 23.949}, "sites": [["Ta", "4e", 0, 0, 0.1591], ["Ta", "4f", "1/3", "2/3", 0.0559], ["Zn", "2c", "1/3", "2/3", 0.25], ["C", "2a", 0, 0, 0], ["C", "4f", "1/3", "2/3", 0.6096]], "relaxed_in": "r²SCAN", "before_relaxation": {"source": "a calculated one from the Open Quantum Materials Database", "space_group": "P6_3/mmc", "cell": {"a": 3.137, "c": 24.116}, "sites": [["Ta", "4e", 0, 0, 0.1585], ["Ta", "4f", "1/3", "2/3", 0.0556], ["Zn", "2c", "1/3", "2/3", 0.25], ["C", "2a", 0, 0, 0], ["C", "4f", "1/3", "2/3", 0.6093]]}}, "values": {"formation_energy_eV_per_atom": -0.605, "energy_above_hull_meV_per_atom": 21, "cohesive_energy_eV_per_atom": 7.62, "band_gap_eV": 0.0, "states_at_fermi_level_per_eV_per_atom": 0.08, "unenhanced_sommerfeld_coefficient_mJ_per_K2_per_mol_of_atoms": 0.18, "density_g_per_cm3": 13.53, "volume_Å3_per_atom": 12.66, "magnetic_order": "none", "formation_energy_with_spin_orbit_eV_per_atom": -0.602, "band_gap_with_spin_orbit_eV": 0.0, "states_at_fermi_level_with_spin_orbit_per_eV_per_atom": 0.09, "dimensions_of_bonding": 3, "is_polar": false, "nearest_neighbours_Å": {"Ta–C": 2.16, "Ta–Zn": 2.83}, "neighbours": {"Ta1": "3 C at 2.16 Å, 3 Zn at 2.83 Å and 9 Ta (3 at 3.06 and 6 at 3.13 Å)", "Ta2": "6 C (3 at 2.22 and 3 at 2.25 Å) and 12 Ta (3 at 3.06, 6 at 3.13 and 3 at 3.23 Å) [TaC₆ octahedron]", "Zn": "6 Ta at 2.83 Å and 6 Zn at 3.13 Å [anticuboctahedron]", "C1": "6 Ta at 2.25 Å", "C2": "6 Ta (3 at 2.16 and 3 at 2.22 Å)"}, "lowest_mixture_of_other_formulas": [{"formula": "Ta4C3", "space_group": "R-3m", "share_of_atoms": 0.875, "formation_energy_eV_per_atom": -0.715, "structure_is_from": "our own calculations"}, {"formula": "Zn", "share_of_atoms": 0.125}], "energy_above_that_mixture_meV_per_atom": 21}, "notes_on_the_results": {"notes": ["Through its 3 C, Ta1 shares edges with 3 Ta, and corners with 9 Ta (Ta–C–Ta 93 to 178°). Through its 6 C, Ta2 shares edges with 12 Ta, and corners with 6 Ta (Ta–C–Ta 178 to 180°). That count leaves out Zn.", "No lower state came from starting with parallel spins.", "It has no gap, as the valence and conduction bands overlap, by at least 0.33 eV.", "With spin–orbit coupling it has no gap, as the valence and conduction bands overlap by at least 0.16 eV. Without it there is none, as they overlap by at least 0.33 eV. The two overlaps come from different k-points, so a change in them needn't all be the coupling's."]}, "run_times": {"relaxation_and_ground_state": ["The learned potential PET-MAD, first guess at the structure, which DFT may not use (16 atoms): 16 s on 4 vCPUs (AMD EPYC).", "r²SCAN single point, 4 runs (16 atoms): from 8 s (242 k-points, light settings) to 20 s (242 k-points, spin-polarised, light settings) on 4 vCPUs (AMD EPYC), summing to 54 s.", "r²SCAN single point (16 atoms, 768 k-points): 9 s on 16 vCPUs (AMD EPYC).", "r²SCAN relaxation (16 atoms, 288 k-points, 5 steps): 11 s on 16 vCPUs (AMD EPYC).", "r²SCAN single point with band energies, 2 runs (16 atoms, 338 k-points): 11 s (bands at 116 k-points) and 13 s (bands at 326 k-points) on 16 vCPUs (AMD EPYC).", "r²SCAN single point with band energies, 2 runs (16 atoms, 338 k-points): 18 s (bands at 14 k-points) and 21 s (bands at 24 k-points) on 4 vCPUs (AMD EPYC).", "r²SCAN single point with density of states (16 atoms, 162 k-points, 1,296-point k-mesh for the density of states): 12 s on 16 vCPUs (AMD EPYC).", "r²SCAN+SOC single point with density of states (16 atoms, 162 k-points, 1,296-point k-mesh for the density of states): 37 s on 16 vCPUs (AMD EPYC).", "r²SCAN+SOC single point with band energies (16 atoms, 162 k-points, bands at 12 k-points): 15 s on 16 vCPUs (AMD EPYC).", "Together these used 36 vCPU-minutes."]}}